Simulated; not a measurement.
{"formula": "ZrV2Pd9", "space_group": "R-3m", "property": "plasma frequency and Fermi velocity", "method": {"name": "r²SCAN", "program": "The DFT code and BoltzTraP2 26.3.1", "known_error": "In our tests on 28 metals, its plasma frequencies missed the measured ones by 13% in the median and were mostly too high, most of all in the magnets Fe and FeSn, at 1.7 and 2.6 times the measured."}, "notes": ["BoltzTraP2 interpolated the bands from 515 irreducible k-points. The sums over the Fermi surface are at 300 K, without spin–orbit coupling. The plasma frequency is Drude's, unscreened. All electrons are taken to have one mean free path λ, which isn't calculated. Correlations that make electrons heavier are left out.", "These are the figures of the magnetic order that is given, and can change much with that order.", "The remaining notes are on the crystal's structure and ground state.", "r²SCAN can give a metal moments that are too large, or that the real one lacks, and can choose the wrong order."], "values": {"plasma_frequency_eV": 3.13, "rms_fermi_velocity_1e5_m_per_s": 3.15, "resistivity_times_mean_free_path_1e-16_ohm_m2": 17.0, "lowest_plasma_frequency_eV": 1.93, "highest_plasma_frequency_eV": 3.58, "resistivity_times_mean_free_path_along_best_axis_1e-16_ohm_m2": 13.2, "resistivity_times_mean_free_path_along_worst_axis_1e-16_ohm_m2": 41.6}, "structure": {"cell": {"a": 5.553, "c": 20.357}, "sites": [["Zr", "3a", 0, 0, 0], ["V", "6c", 0, 0, 0.2198], ["Pd", "9e", 0.5, 0, 0], ["Pd", "18h", 0.1667, 0.8333, 0.1119]], "relaxed_in": "r²SCAN", "starting_structure": "a calculated one, made by putting other elements into a structure from the Materials Project or the Crystallography Open Database and relaxing it with the learned potential PET-OMat"}, "ground_state": {"method": "r²SCAN", "program": "dft", "energy_above_hull_meV_per_atom": 5, "magnetic_order": "antiferromagnetic"}, "notes_on_the_results": {"notes": ["The plasma frequency is 3.58 eV in the ab plane and 1.93 along c, with a root mean square of 3.13. On their own k-mesh, these sums have 0.57 states per eV and atom at the Fermi level.", "The resistivity times λ is 13.2 × 10⁻¹⁶ Ω m² in the ab plane and 41.6 along c, with a harmonic mean of 17.0."]}, "run_times": {"this_property": ["r²SCAN single point with band energies, 12 runs (24 atoms, 392 k-points, spin-polarised): from 68 s (bands at 42 k-points) to 2.2 min (bands at 160 k-points) on 16 vCPUs (AMD EPYC), summing to 23 min.", "BoltzTraP2, band interpolation and Boltzmann transport, 4 runs (24 atoms, 32 bands): from 5 s (42 irreducible k-points) to 7 s (515 irreducible k-points) on 4 vCPUs (AMD EPYC), summing to 24 s.", "Together these used 6.0 vCPU-hours."]}}